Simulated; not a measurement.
{"formula": "La4CoNi", "space_group": "P2_1/m", "property": "optical response and colour of a metal", "method": {"name": "r²SCAN", "program": "dft", "known_error": "In our tests on 21 metals, its reflectance near 633 nm missed the measured one by 4 percentage points in the median, but by 19 to 28 in copper, TiN and AuAl₂, and in an earlier test by 38 in VN."}, "notes": ["The spectrum is that of independent particles, without local fields or spin–orbit coupling. The free electrons' damping isn't calculated, but taken as 0.1 eV. The transitions between bands are smeared by 0.1 eV, and their lifetimes, which would smooth peaks and dips, are left out.", "A reflectance is a flat surface's at normal incidence, and the colour is that of its mirror reflection in daylight. They and ε are means over polarisations. The film is free-standing and has that mean ε, and the sunlight is AM1.5G. The sphere is far smaller than the wavelength, and a value for a range is a mean over photon energy.", "r²SCAN misplaces the f levels of La, so the transitions from or to them are unreliable.", "The lowest plasmon is taken as the first energy at which ε₁ rises through zero with an ε₂ under 2, or under 5 if that zero is sharp. The strongest peak of energy loss can lie far higher. Over 8 eV ε₁ often grazes zero, so the plasmon can be many eV wide, and another zero could have counted. Its energy hasn't been tested against measurement.", "The remaining notes are on the crystal's structure and ground state.", "r²SCAN puts the magnetic metals Cr, Fe and Co too low in energy beside many of their compounds, so one that has been made can seem unstable, most of all where that element is among its competing phases."], "values": {"unscreened_plasma_energy_of_free_electrons_eV": 2.19, "least_unscreened_plasma_energy_over_polarisations_eV": 1.4, "polarisation_of_plasmon_and_onset": "in the direction in which the crystal conducts best", "lowest_plasmon_eV": 10.82, "interband_onset_eV": null, "reflectance_percent": {"450 nm": 56, "550 nm": 58, "633 nm": 59, "650 nm": 60}, "permittivity_at_633_nm": {"ε1": -4.4, "ε2": 22}, "interband_ε2": {"0.5 eV": 66, "0.75 eV": 52, "1 eV": 47, "1.25 eV": 32, "1.5 eV": 28, "2 eV": 21, "3 eV": 12, "5 eV": 5.1}, "plasmonic_quality_−ε1/ε2_at_633_nm": 0.2, "colour_CIELAB": {"L*": 81, "a*": 0, "b*": 2, "C*": 2}, "sunlight_absorbed_by_an_opaque_piece_percent": 39, "daylight_through_a_10_nm_film_percent": 22, "width_of_hyperbolic_range_eV": 0.0, "absorption_of_a_small_sphere_in_water_um2_per_um3": {"400 to 700 nm": 16, "700 to 1350 nm": 4.5}, "mean_interband_ε2_from_800_to_2500_nm": 43}, "structure": {"cell": {"a": 5.155, "b": 8.647, "c": 7.871, "beta": 94.23}, "sites": [["La", "2e", 0.0171, 0.25, 0.0522], ["La", "2e", 0.9406, 0.25, 0.4879], ["La", "4f", 0.4825, 0.0404, 0.7611], ["Co", "2e", 0.542, 0.25, 0.1217], ["Ni", "2e", 0.4299, 0.25, 0.4264]], "relaxed_in": "r²SCAN", "starting_structure": "a calculated one from the Alexandria database"}, "ground_state": {"method": "r²SCAN", "program": "dft", "energy_above_hull_meV_per_atom": 59, "magnetic_order": "none"}, "notes_on_the_results": {"notes": ["The free electrons' plasma energy is 2.19 eV (3.0 perpendicular to the bc plane, 1.9 along b and 1.4 along c). The plasmon is given for light polarised in the direction in which the crystal conducts best. That polarisation's ε₁ first rises through zero at 0.70 eV, but with an ε₂ of 58 that is too damped to count as a plasmon. The lowest zero that is sharp, or has little loss, is the plasmon at 10.82 eV.", "For light polarised in the direction in which the crystal conducts best, the ε₂ of the transitions between bands is already over 1 at 0.3 eV, the lowest energy that is looked at, so no onset is given. A clear window, in which it stays under 1 just above the plasmon, is looked for only where the plasmon lies under 5 eV.", "The absorption of a small sphere of it in water has no strong, clear peak between 0.5 and 5 eV, but rises to 105 μm² per μm³ by 5 eV. The sphere's plasmon needs ε₁ near −3.5 and a small ε₂.", "From 0.78 eV to 1.82 eV, ε₁ is negative for one polarisation and positive for another, and that is the widest of several such stretches. But to count as hyperbolic it has to be larger in size than ε₂ in both, and no such range is 0.05 eV wide. Within that stretch it comes nearest at 1.31 eV, where ε is −8.9 + 32i along b and 7.8 + 27i along c."]}, "run_times": {"this_property": ["r²SCAN single point with independent-particle optics (12 atoms, 180 k-points, 45-point k-mesh for the optics, 291 bands, k·p interpolation between the k-points): 73 s on 16 vCPUs (AMD EPYC)."]}}